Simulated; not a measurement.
{"material": "amorphous Ge₂₉Si₂₄Te₃₁Se₁₆", "nominal_atomic_percent": {"Ge": 29.0, "Se": 16.0, "Si": 24.0, "Te": 31.0}, "how_its_cells_were_made": "A learned potential (a NEP) cooled 6 melts of about 100 atoms (starting temperature 1200 K) at 0.7 K/ps, under 0.3 GPa, and another, PET-MAD, annealed them. VASP, in r²SCAN+rVV10 without spin, then relaxed each glass's atoms and volume at 0 K. The melts were cooled under a load, which was chosen to bring six trial glasses near their measured densities. So fast a quench leaves more disorder than a real glass has, and the composition may really crystallise or unmix.", "cell": "Number 4 of 6. One cell's values scatter about the glass's.", "atoms_in_the_cell": {"Ge": 29, "Se": 16, "Si": 24, "Te": 31}, "structure": {"method": "A learned potential's quench, last relaxed in r²SCAN+rVV10 by our DFT code.", "cubic_cell_side_angstrom": 14.237, "positions_angstrom": {"Ge": [[1.55, 4.38, 14.15], [11.64, 9.8, 6.25], [0.68, 2.83, 3.38], [2.32, 0.85, 3.28], [4.16, 8.67, 9.47], [13.7, 10.62, 5.23], [3.0, 5.1, 10.57], [11.21, 1.3, 6.89], [5.86, 7.56, 8.03], [10.51, 9.57, 1.26], [10.91, 5.67, 5.77], [4.54, 12.05, 4.58], [13.81, 5.93, 13.87], [3.94, 1.35, 12.25], [7.43, 6.56, 4.73], [6.94, 13.7, 13.24], [9.84, 11.55, 6.34], [5.16, 2.91, 3.45], [10.98, 7.94, 4.78], [5.06, 6.69, 5.78], [3.85, 5.04, 0.85], [13.64, 4.64, 7.93], [4.2, 12.67, 10.39], [7.57, 1.37, 11.81], [4.93, 11.93, 1.88], [6.88, 5.37, 8.77], [11.68, 9.63, 13.19], [12.26, 8.08, 2.65], [5.47, 5.21, 10.8]], "Se": [[8.74, 8.56, 4.28], [7.66, 0.32, 2.82], [6.68, 12.44, 5.92], [6.14, 6.8, 12.47], [1.97, 6.57, 7.07], [6.68, 10.26, 11.62], [14.21, 0.29, 5.96], [12.39, 12.97, 1.03], [12.92, 4.47, 5.56], [7.7, 9.17, 7.98], [12.13, 2.6, 8.94], [10.24, 11.91, 3.87], [1.51, 12.78, 3.01], [11.35, 1.0, 12.59], [1.33, 3.05, 7.54], [10.28, 5.84, 8.1]], "Si": [[5.03, 8.66, 11.74], [10.54, 13.98, 0.13], [1.37, 6.84, 10.92], [1.87, 12.56, 11.01], [9.49, 1.18, 1.7], [3.45, 9.29, 13.35], [3.8, 11.55, 13.97], [7.2, 0.69, 9.53], [4.48, 10.95, 8.78], [5.32, 8.35, 2.37], [5.43, 12.07, 12.31], [1.45, 8.83, 12.23], [1.94, 7.9, 8.93], [6.09, 13.96, 1.24], [9.56, 2.4, 12.61], [0.64, 11.12, 7.22], [13.88, 12.86, 4.34], [0.58, 10.59, 10.92], [10.14, 3.74, 8.97], [13.85, 13.15, 7.81], [2.77, 4.67, 8.17], [11.86, 13.35, 3.25], [6.62, 11.19, 7.8], [0.34, 9.57, 8.85]], "Te": [[10.07, 8.31, 11.67], [2.86, 4.52, 3.37], [8.97, 4.41, 4.6], [6.7, 10.07, 1.24], [9.71, 4.55, 11.32], [1.84, 3.07, 11.77], [9.11, 3.42, 0.63], [11.22, 1.56, 3.49], [14.02, 8.6, 14.09], [0.41, 8.75, 3.74], [7.99, 12.56, 9.53], [2.95, 12.04, 7.05], [8.48, 2.13, 7.73], [4.46, 9.14, 4.61], [9.02, 12.15, 13.61], [6.57, 6.18, 2.24], [12.58, 5.53, 1.92], [13.31, 5.81, 11.19], [12.29, 8.62, 8.54], [12.65, 11.59, 11.73], [5.05, 3.94, 7.32], [5.87, 3.24, 12.59], [0.1, 2.44, 0.79], [1.76, 13.02, 13.5], [4.6, 0.84, 9.3], [9.31, 7.47, 14.23], [4.11, 1.44, 1.2], [0.5, 0.13, 9.86], [4.28, 0.87, 5.01], [11.33, 13.09, 8.16], [3.11, 7.75, 1.14]]}}, "density": {"method": "The volume that VASP's r²SCAN+rVV10 gave after the learned potential's quench.", "known_error": "It was about 4% under the measured density in 32 chalcogenide glasses and films.", "g_per_cm3": 4.6}, "thermal_conductivity": {"method": "Calculated by the harmonic theory of Allen and Feldman, in r²SCAN+rVV10 without spin, by our plane-wave PAW DFT code. That relaxed the cell's atoms again at its volume, to 0.003 eV/Å, and found its force constants by perturbation theory, at 300 eV and Γ. They were interpolated to 4×4×4 wavevectors, with the long-ranged forces of the Born charges. A mode's diffusivity sums its couplings to the others by the heat flux, and we gave that sum's delta function a Gaussian's standard deviation of 0.43 meV, which is four spacings of the lower half of the modes. The modes have Bose–Einstein statistics, and the structure is frozen at every temperature. Anharmonicity, the long free paths of sound waves, any electrons' heat and a film's interfaces are left out.", "known_error": "It usually reads low, and it failed its check on changes. For about 35 chalcogenide glasses and films at room temperature, it gave a median of about 0.75 of the measured value, and 0.6 to 1.15 for eight in ten. Most bulk selenides read about 0.7, as did Ge₂Sb₂Te₅, the best-measured film, while one laboratory's films and two Te-rich glasses mostly read high. It followed the changes among bulk Ge–Ga–Se glasses, but among like tellurides it did worse than assuming none. Other temperatures are unchecked, and many such glasses soften or crystallise below 600 K.", "at_300_k_w_per_m_k": 0.154, "along_x_y_and_z_at_300_k_w_per_m_k": [0.14, 0.156, 0.164], "by_temperature_w_per_m_k": {"100 K": 0.139, "150 K": 0.147, "200 K": 0.151, "250 K": 0.152, "300 K": 0.154, "400 K": 0.155, "500 K": 0.155, "600 K": 0.155}}, "dielectric_response": {"method": "Perturbation theory in r²SCAN+rVV10 by our DFT code, on one shifted k-point, with the ions' part from the harmonic modes at Γ. One soft mode can dominate that part in a cell.", "known_error": "These weren't checked against measurements, and defect levels in a quenched cell's gap can inflate them. In 99 chalcogenide cells the electronic constant was a median 6% above that of a method in VASP, and the static one 9%. In this cell, the program warned that the k-points may be too few for this response.", "electronic_dielectric_constant": 12.6, "static_dielectric_constant": 17.8, "mean_born_charges_e": {"Ge": 1.37, "Se": -1.82, "Si": 1.23, "Te": -1.3}}, "run_times": ["r²SCAN+rVV10 relaxation, perturbation theory with a field and Allen–Feldman sums in our DFT code (100 atoms): 874 s on 16 vCPUs (AMD EPYC)."]}